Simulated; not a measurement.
{"fragment": "NH2NH", "formula": "H3N2", "covered_by": "chd*, 3 in the cell, or 1.9 a nm²", "abbreviations": {"chd": "1,3-cyclohexadiene, C6H8"}, "face": "Ru(0001)", "about": "Part of a network of reactions for the thermal atomic layer deposition of Ru on itself. The slab was cut from the crystal at rev-vdW-DF2's lattice (a = 2.711, c = 4.276 Å), and is 6.4 Å thick, with its lowest 50% of atoms held. In rev-vdW-DF2's tests of this slab with Cl, CO and an adatom, a finer k-mesh than the energies' moved an energy of adsorption by up to 0.01 eV (0.5%), a wider cell (where the site was the same) by 0.01 eV (0.6%), and more held layers by 0.07 eV (3.3%), where the percentages are of those energies' mean size.", "method": "Plane-wave PAW DFT in our DFT code. rev-vdW-DF2 made the structures and vibrations, from starts that learned potentials proposed, and r²SCAN+rVV10, optB88-vdW and RPBE are single points on those structures. optB88-vdW is close kin to rev-vdW-DF2, so their agreement shows little. RPBE has no dispersion, so it binds large fragments too weakly, to the slab and to each other. A star marks what is adsorbed. Energies are electronic, with no zero-point energy unless they say so. PET-MAD ran with D3 dispersion. The slab is Ru100, with its lowest 50 atoms held, in a cell of 1.59 nm² by 22.5 Å, with a dipole correction. Its k-mesh is 2×2 shifted for structures and 3×3 shifted for energies, which are extrapolated from a Gaussian smearing of 0.2 eV. Each energy had a search for lower electronic states. rev-vdW-DF2's also tested for a magnet, and the other methods have spin only where it found one. In a bond or a structure the slab's atoms are marked (s) and the layer's (l), and z is from the slab's highest atom under the layer alone. Atoms count as bonded within 1.22 times the sum of their covalent radii plus 0.1 Å, and hollows of different stacking aren't told apart. Wavenumbers are with the slab held still, so by the reduced mass the stretch of a bond to one of its atoms is too low, by up to about half where that atom is much the lighter. The layer is held still too, so the stretch of a heavy atom's bond to one of its light atoms can be several times too low. The layer's copies are spectators, and whatever the equation names is added to them. Every structure has that same count, which stay whole on the slab but are arranged anew, and its energy is taken against the layer alone, as its own search arranged it, which needn't be the lowest way. What is added can squeeze the spectators into the rest of a small cell, which can cost more than on a wide face at this coverage. Only a metal atom that is added, bare or in a complex, may bond to spectators, and not if one of its ligands is their like. Any other bond to one counts as another species, and so as another step. Whether such a layer would form, or last at a process's temperature, isn't tested here.", "the_layer_alone_in_rev-vdW-DF2": {"copies_by_their_bonds": {"C to 1 Ru (×3); C to 2 Ru; H to 1 Ru": 3}}, "known_errors": ["Against 9 binding energies of H, O and small molecules on Ru, Rh and Ir, derived from measurements, the mean absolute error was 0.33 eV (29% of the mean size) in rev-vdW-DF2, 0.49 (43%) in r²SCAN+rVV10, 0.33 (29%) in optB88-vdW and 0.29 (25%) in RPBE. In rev-vdW-DF2, all of them were too strong. RPBE's error is mostly that of NH₃ and two alkanes, which it binds too weakly or not at all. In rev-vdW-DF2, 7 differences between them of over 0.2 eV (0.61 on average) were 25% off, and 100% had the right sign. So rev-vdW-DF2 missed our pass mark (0.2 eV and 25%, with differences under 50% off and 85% right in sign). Trends between faces are barely tested. No measured case had a halogen, a precursor or a large ligand, or was on Mo or a compound.", "That check is of clean faces. Among spectators only two values were checked, water's binding among O on Ru and CO's barrier to burning among O on Rh (with 0.44 of a layer, against the measured 0.5), and the mean absolute error was 0.18 eV (20% of the mean size) in rev-vdW-DF2, 0.33 (37%) in r²SCAN+rVV10, 0.18 (21%) in optB88-vdW and 0.27 (30%) in RPBE. These are too few for a pass.", "A lower arrangement may exist. A fragment that is no step's reactant has seldom had such a start.", "Of 161 random states and tops on covered faces, a search twice as long from another seed found one lower by over 0.1 eV for 29 (18%), by 1.12 eV at most, and only a higher one for 25. It found one for 1 of the 2 that had none.", "In 14 random cases with no spin in the narrower cells, VASP's r²SCAN+rVV10 gave the saddles' heights over their two ends within 0.008 eV of this program's on average (1.0% of their mean size), and 0.04 eV at worst."], "search": "The learned potential PET-MAD relaxed 73 starts, and then 32 changes to the lowest. Some were set aside, as it bonded to a spectator (2 starts); a spectator broke up (1 start). Another learned potential relaxed the lowest again. DFT relaxed 4 of the proposed structures.", "reaction": "2 NH3(g) → NH2NH* + 1.5 H2(g)", "its_energy_eV": {"covered": {"rev-vdW-DF2": 0.38, "r²SCAN+rVV10": 0.46, "optB88-vdW": 0.4, "RPBE": 1.53, "range": "1.15 eV, 166% of their mean size (0.08 eV without RPBE)", "signs": "agree"}, "clean": {"rev-vdW-DF2": 0.04, "r²SCAN+rVV10": 0.05, "optB88-vdW": 0.08, "RPBE": 1.09}}, "rise_from_the_clean_face_eV": {"rev-vdW-DF2": 0.34, "r²SCAN+rVV10": 0.41, "optB88-vdW": 0.32, "RPBE": 0.45, "range": "0.13 eV, 34% of their mean size (0.09 eV without RPBE)", "signs": "agree"}, "in_rev-vdW-DF2": {"bonded": "N to 2 Ru; N to 1 Ru", "bonded_on_the_clean_face": "N to 2 Ru; N to 1 Ru", "bonds_to_the_slab_Å": {"N1–Ru(s)": [2.12, 2.13], "N3–Ru(s)": [2.18]}, "own_bonds_Å": {"N1–H2": 1.03, "N1–N3": 1.45, "N3–H4": 1.03, "N3–H5": 1.03}, "bader_charge_e": -0.33, "bader_charges_e": {"N1": -0.71, "H2": 0.35, "N3": -0.68, "H4": 0.36, "H5": 0.36}, "work_function_eV": {"the_layer_alone": 3.68, "with_it": 3.42}, "wavenumbers_cm-1": "188 225 330 371 466 584 675 869 1016 1185 1283 1527 3235 3296 3335", "to_the_nearest_spectators_Å": ["H5–H(l) 2.58", "H2–H(l) 2.89", "H4–H(l) 3.21"], "structure_Å": "N1 0.00 0.00 1.54; H2 -0.02 -0.62 2.37; N3 0.01 1.40 1.93; H4 -0.83 1.65 2.46; H5 0.87 1.63 2.46; Ru(s) -1.34 -0.23 -0.08; Ru(s) 1.33 -0.22 -0.10; Ru(s) -0.01 2.15 -0.12; H(l) 1.51 3.97 3.32; H(l) 2.41 -2.17 2.48; H(l) -4.04 1.82 2.37"}, "notes": ["Some of the clean face's values are from a cell of another width."], "run_times": ["a search for a fragment's layers with the learned potential PET-MAD (226 atoms): 4,389 s on 16 vCPUs (AMD EPYC).", "anneals by molecular dynamics, and relaxations with a learned potential, and not DFT (142 atoms): 111 s on one shared H100.", "relaxations with a learned potential, and not DFT, 2 runs (142 to 147 atoms): 1 to 2 s each on one shared H100.", "rev-vdW-DF2 relaxation of a slab in our DFT code, 8 runs (142 to 147 atoms): 220 to 660 s each on 16 vCPUs (AMD EPYC, Intel Xeon).", "rev-vdW-DF2 single point on a slab in our DFT code, with a search for lower electronic states, 4 runs (142 to 147 atoms): 122 to 1,316 s each on 16 vCPUs (AMD EPYC, Intel Xeon).", "a search for a fragment's poses with the learned potential PET-MAD (105 atoms): 155 s on 16 vCPUs (AMD EPYC).", "a search for a fragment's poses among spectators with the learned potential PET-MAD (147 atoms): 381 s on 16 vCPUs (Intel Xeon).", "r²SCAN+rVV10 single point on a slab in our DFT code, with a search for lower electronic states, 2 runs (142 to 147 atoms): 384 to 846 s each on 16 vCPUs (AMD EPYC, Intel Xeon).", "optB88-vdW single point on a slab in our DFT code, with a search for lower electronic states, 2 runs (142 to 147 atoms): 112 to 143 s each on 16 vCPUs (AMD EPYC, Intel Xeon).", "RPBE single point on a slab in our DFT code, with a search for lower electronic states, 2 runs (142 to 147 atoms): 104 to 170 s each on 16 vCPUs (AMD EPYC, Intel Xeon).", "rev-vdW-DF2 force constants of an adsorbate by finite differences in our DFT code (147 atoms): 1,226 s on 16 vCPUs (AMD EPYC)."]}